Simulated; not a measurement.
{"formula": "ZrTi3Ni12", "space_group": "P4/mmm", "property": "electric field gradients and quadrupole couplings", "method": {"name": "r²SCAN", "program": "our DFT code", "known_error": "In our tests on 74 crystals, 83 quadrupole couplings of various elements lay typically 10% from the measured ones, and within 25% four times in five, though small ones can be far off."}, "notes": ["The gradients are for atoms at rest. Vzz is the tensor's principal value of largest size. A coupling is the size of eQVzz/h, for the isotope's tabulated quadrupole moment Q (Stone, IAEA, INDC(NDS)-0833, 2021). A site's number counts its element's sites in the structure's order."], "caution": "Some of these results are doubtful; see the notes after them.", "structure": {"cell": {"a": 3.614, "c": 14.397}, "sites": [["Zr", "1a", 0, 0, 0], ["Ti", "1b", 0, 0, 0.5], ["Ti", "2g", 0, 0, 0.2548], ["Ni", "1c", 0.5, 0.5, 0], ["Ni", "1d", 0.5, 0.5, 0.5], ["Ni", "2h", 0.5, 0.5, 0.2549], ["Ni", "4i", 0, 0.5, 0.133], ["Ni", "4i", 0, 0.5, 0.3774]], "relaxed_in": "r²SCAN", "starting_structure": "a calculated one from the Alexandria database"}, "values": {"sites": {"Zr": {"Vzz_1e21_V_per_m2": -0.34, "asymmetry": 0.0, "isotope": "91Zr", "quadrupole_coupling_size_MHz": 1.44, "highest_NQR_line_MHz": 0.432}, "Ti1": {"Vzz_1e21_V_per_m2": 0.15, "asymmetry": 0.0, "Vzz_axis": "along c", "isotope": "49Ti", "quadrupole_coupling_size_MHz": 0.923, "highest_NQR_line_MHz": 0.198}, "Ti2": {"Vzz_1e21_V_per_m2": -0.2, "asymmetry": 0.0, "Vzz_axis": "along c", "isotope": "49Ti", "quadrupole_coupling_size_MHz": 1.2, "highest_NQR_line_MHz": 0.257}, "Ni1": {"Vzz_1e21_V_per_m2": -4.39, "asymmetry": 0.0, "isotope": "61Ni", "quadrupole_coupling_size_MHz": 17.2, "highest_NQR_line_MHz": 8.61}, "Ni2": {"Vzz_1e21_V_per_m2": -2.99, "asymmetry": 0.0, "isotope": "61Ni", "quadrupole_coupling_size_MHz": 11.7, "highest_NQR_line_MHz": 5.86}, "Ni3": {"Vzz_1e21_V_per_m2": -3.24, "asymmetry": 0.0, "isotope": "61Ni", "quadrupole_coupling_size_MHz": 12.7, "highest_NQR_line_MHz": 6.36}, "Ni4": {"Vzz_1e21_V_per_m2": -3.46, "asymmetry": 0.22, "isotope": "61Ni", "quadrupole_coupling_size_MHz": 13.5, "highest_NQR_line_MHz": 6.83}, "Ni5": {"Vzz_1e21_V_per_m2": -3.31, "asymmetry": 0.28, "isotope": "61Ni", "quadrupole_coupling_size_MHz": 13.0, "highest_NQR_line_MHz": 6.56}}}, "ground_state": {"method": "r²SCAN", "program": "our DFT code", "energy_above_hull_meV_per_atom": 31, "magnetic_order": "none"}, "notes_on_the_results": {"notes": ["At Ti1, a coarser mesh of k-points changes the gradient by 11%.", "The gradient at Ni1, Ni2, Ni3, Ni4 and Ni5 is less sure than the known error says. In our repeats of gradients over 0.3 × 10²¹ V/m² that passed our other checks, our DFT code's and VASP's sizes differed by over a quarter at 17 of 48 sites of Ni and 12 of 44 of Ir, against 4% of all others.", "At Zr, Ni1, Ni2, Ni3, Ni4 and Ni5, a coarser mesh of k-points may change the gradient by up to a quarter, or by 0.04 × 10²¹ V/m² where it is small."]}, "run_times": {"this_property": ["Our DFT code, r²SCAN single point with electric field gradients (16 atoms, 972 k-points): 54 s on 16 vCPUs (Intel Xeon).", "Our DFT code, r²SCAN single point with electric field gradients (16 atoms, 484 k-points): 47 s on 4 vCPUs (AMD EPYC).", "Together these used 18 vCPU-minutes."]}}